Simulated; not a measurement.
{"formula": "Sm3GaO6", "space_group": "Cmc2_1", "property": "band gap", "method": {"name": "HSE06, without phonons or spin–orbit coupling", "program": "our DFT code"}, "notes": ["Real 4f levels can lie within the gap, and absorb light below it.", "Coordinates of k are in the reciprocal axes of the conventional cell.", "The remaining notes are on the crystal's structure and ground state.", "Sm is calculated as trivalent, with its 4f electrons held in the core, so their moment and levels are left out. Its PAW file is pslibrary's, regenerated with an added f projector that was set by agreement with VASP.", "Sm's empty 4f level may really lie below the conduction band, and narrow the gap."], "values": {"band_gap_eV": 5.31, "gap_type": "indirect", "valence_top_at": "zone-boundary point k = (0, 1, 0)", "conduction_bottom_at": "Γ", "least_direct_gap_eV": 5.47, "least_direct_gap_at": "Γ"}, "structure": {"cell": {"a": 9.072, "b": 11.37, "c": 5.527}, "sites": [["Sm", "4a", 0, 0.1034, 0], ["Sm", "8b", 0.1928, 0.3942, 0.0454], ["Ga", "4a", 0, 0.3077, 0.5782], ["O", "4a", 0, 0.2845, 0.2488], ["O", "4a", 0, 0.4591, 0.7121], ["O", "8b", 0.1554, 0.2386, 0.7489], ["O", "8b", 0.1597, 0.0142, 0.2742]], "relaxed_in": "r²SCAN", "starting_structure": "a measured one from the Crystallography Open Database"}, "ground_state": {"method": "r²SCAN", "program": "our DFT code", "energy_above_hull_meV_per_atom": 0, "band_gap_eV": 4.31, "magnetic_order_without_4f_moments": "none"}, "notes_on_the_results": {"on_the_method": {"known_error": "In our tests on crystals other than halides to which it gave 4 to 6 eV, HSE06 missed 14 measured band gaps by 0.4 eV on average, nearly always too narrow, and 28 edges of absorption by as much, either way."}}, "run_times": {"this_property": ["Our DFT code, HSE06 single point (20 atoms, 16 k-points): 39 s on 16 vCPUs (AMD EPYC)."]}}